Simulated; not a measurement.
{"formula": "Li2C6H4O8S2·2H2O", "space_group": "P-1", "property": "orbital make-up of the electronic states", "method": {"name": "r²SCAN+rVV10, with Löwdin's projections of the states", "program": "our DFT code", "known_error": "In our tests on 61 crystals, our DFT code and VASP agreed within 0.05 eV on a centre and 1 point on a share nine times in ten, but another choice of orbitals often changes a share by 10 to 60% of itself, and typically moves a centre by 0.1 eV, or by 0.3 for an early metal's d and 0.7 for a metal's p."}, "notes": ["Our DFT code projects the states on free atoms' orbitals, made orthogonal by Löwdin's method, and our own script averages over energy, so counts and shares are approximate.", "A shell's centre is the mean energy of the middle 80% of its filled states, over all its element's atoms, and its marks are the means around their 10% and 90% points. Its count includes its share of the bonds, so a formally empty shell has one too.", "Energies are from the valence-band top, and states are counted down to −12 eV. A shell may have gaps between its marks, so its centre is a mean and needn't be a level. Weight in a distant band can pull a mark far out, and the centre too.", "The shares of the highest filled and the lowest empty state are means over any states that are degenerate with them. Those within 0.3 eV can differ, since a flatter band nearby can outweigh that state.", "The rest of the states lies in shells that aren't named, such as most elements' outer s, or in no orbital, as between the atoms. Most metals' empty p shells aren't projected on, so their neighbours' counts and shares take in part of that weight.", "The remaining notes are on the crystal's structure and ground state.", "The gap in r²SCAN+rVV10 is typically 20 to 30% too narrow, by our tests."], "caution": "Some of these results are doubtful; see the notes after them.", "structure": {"cell": {"a": 4.686, "b": 7.057, "c": 8.341, "alpha": 92.62, "beta": 95.51, "gamma": 101.29}, "sites": [["Li", "2i", 0.1804, 0.3529, 0.4726], ["H", "2i", 0.0032, 0.0753, 0.2818], ["H", "2i", 0.2344, 0.9757, 0.6078], ["H", "2i", 0.3348, 0.8078, 0.9541], ["H", "2i", 0.3718, 0.7324, 0.6853], ["C", "2i", 0.4065, 0.6729, 0.9729], ["C", "2i", 0.4048, 0.5984, 0.1241], ["C", "2i", 0.5022, 0.5744, 0.8471], ["O", "2i", 0.11, 0.8623, 0.6471], ["O", "2i", 0.0796, 0.5903, 0.3586], ["O", "2i", 0.1892, 0.8893, 0.2162], ["O", "2i", 0.4387, 0.2068, 0.5987], ["O", "2i", 0.5074, 0.641, 0.6972], ["S", "2i", 0.298, 0.7291, 0.2853]], "relaxed_in": "r²SCAN+rVV10", "starting_structure": "a measured one from the Crystallography Open Database"}, "values": {"filled_shells": {"H 1s": {"electrons_per_atom": 0.4, "centre_eV": -7.31, "lower_mark_eV": -10.1, "upper_mark_eV": -4.5}, "C 2p": {"electrons_per_atom": 2.6, "centre_eV": -5.14, "lower_mark_eV": -9.7, "upper_mark_eV": -0.9}, "O 2p": {"electrons_per_atom": 4.9, "centre_eV": -4.37, "lower_mark_eV": -8.3, "upper_mark_eV": -1.9}, "S 3p": {"electrons_per_atom": 1.3, "centre_eV": -7.2, "lower_mark_eV": -9.0, "upper_mark_eV": -4.9}}, "shares_within_0.3_eV_of_the_valence_band_top_percent": {"C 2p": 64, "O 2p": 34, "the rest": 1}, "shares_within_0.3_eV_of_the_conduction_band_bottom_percent": {"C 2p": 81, "O 2p": 8, "S 3p": 4, "the rest": 7}, "shares_of_the_highest_filled_state_percent": {"C 2p": 65, "O 2p": 34, "the rest": 1}, "shares_of_the_lowest_empty_state_percent": {"C 2p": 81, "O 2p": 8, "S 3p": 4, "the rest": 7}}, "ground_state": {"method": "r²SCAN+rVV10", "program": "our DFT code", "energy_above_hull_meV_per_atom": 126, "magnetic_order": "none"}, "notes_on_the_results": {"notes": ["What a shell has below the lowest energy that is counted, as in the 2s bands of N, O and F, is left out, so its count can be short. That limit may run through a band here, so the marks and centres of H 1s may depend on it."]}, "run_times": {"this_property": ["Our DFT code, r²SCAN+rVV10 single point with density of states (28 atoms, 72 k-points, 672-point k-mesh for the density of states): 48 s on 16 vCPUs (AMD EPYC)."]}}